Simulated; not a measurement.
{"formula": "EuCdGeSe4", "space_group": "Ama2", "property": "relaxed structure and ground state", "method": {"name": "PBEsol", "program": "dft", "in_general": "The crystal is relaxed with density functional theory in a plane-wave PAW code, using PBEsol, a GGA functional, with spin. DFT starts from a learned potential's guess (PET-MAD or PET-OMat) where that lies near the starting structure, and from the starting structure too where the guess goes far. A few collinear magnetic orders are tried wherever a moment survives, and the relaxation keeps the starting symmetry unless such an order lowers it. All this is at 0 K, for perfectly ordered crystals, without zero-point energy, spin–orbit coupling, a Hubbard U or long-range dispersion forces.", "caveats": ["PBEsol puts Eu's filled 4f levels too high, which narrows the gap of a compound of divalent Eu or closes it, and its volume can be 10% too small."]}, "notes": ["PBEsol puts Eu's filled 4f levels too high, which narrows the gap of a compound of divalent Eu or closes it, and its volume can be 10% too small."], "caution": "Some of these results are doubtful; see the notes after them.", "structure": {"cell": {"a": 10.57, "b": 10.397, "c": 6.63}, "sites": [["Eu", "4a", 0, 0, 0], ["Cd", "4b", 0.25, 0.1688, 0.4399], ["Ge", "4b", 0.25, 0.2821, 0.9884], ["Se", "4b", 0.25, 0.0821, 0.805], ["Se", "4b", 0.25, 0.4384, 0.7304], ["Se", "8c", 0.0683, 0.2696, 0.2048]], "relaxed_in": "PBEsol", "starting_structure": "a measured one from the Crystallography Open Database", "before_relaxation": {"space_group": "Ama2", "cell": {"a": 10.752, "b": 10.627, "c": 6.674}, "sites": [["Eu", "4a", 0, 0, 0], ["Cd", "4b", 0.25, 0.1682, 0.4393], ["Ge", "4b", 0.25, 0.2798, 0.9868], ["Se", "4b", 0.25, 0.0885, 0.8016], ["Se", "4b", 0.25, 0.4365, 0.7431], ["Se", "8c", 0.0749, 0.2696, 0.2008]]}}, "values": {"volume_Å3_per_atom": 26.02, "density_g_per_cm3": 5.95, "formation_energy_eV_per_atom": -0.871, "band_gap_eV": 0.11, "least_direct_gap_eV": 0.13, "magnetic_order": "antiferromagnetic", "net_spin_moment_μB_per_formula_unit": 0.0, "largest_atomic_spin_moment_μB": 6.75}, "measured": ["The calculation began from the structure of COD 7701945 (Xing et al., Dalton Transactions, 2019, doi:10.1039/C9DT03755A)."], "notes_on_the_results": {"notes": ["Relaxed EuCdGeSe₄: space group Ama2, 14 atoms in the primitive cell, 26.02 Å³ per atom, 5.95 g/cm³", "Neighbours: Eu has 8 Se at 3.06 to 3.20 Å. Cd has 5 Se (4 at 2.58 to 2.77 and 1 at 3.40 Å) and 1 Ge at 3.22 Å [2 more Se at 3.85 Å]. Ge has 4 Se (1 at 2.36, 2 at 2.40 and 1 at 2.41 Å) [GeSe₄ tetrahedron, angles 103 to 118°]. Se1 has 1 Ge at 2.41 Å, 1 Cd at 2.58 Å (Ge–Se–Cd 100°) and 2 Eu at 3.06 Å. Se2 has 1 Ge at 2.36 Å, 2 Cd at 2.77 and 3.40 Å and 2 Eu at 3.12 Å. Se3 has 1 Ge at 2.40 Å, 1 Cd at 2.69 Å (Ge–Se–Cd 78°) and 2 Eu at 3.18 and 3.20 Å. The shortest Eu–Ge distance is 3.95 Å.", "Formation energy: −0.871 eV per atom, from bcc Eu (space group Im-3m, antiferromagnetic in PBEsol), hcp Cd (space group P6_3/mmc), Ge (space group Fd-3m) and trigonal Se (space group P3_121).", "Magnetism: antiferromagnetic, with no net moment. Spins are opposed in all of the Eu–Eu pairs at 5.29 Å and in none at 6.17 Å. The spins form alternating (100) layers, 5.3 Å apart. The pairs that Se bridges at over 140° are Eu–Se–Eu at 6.17 Å (151°), all parallel. The moments within atomic spheres, whose radii are about 0.4 of each atom's shortest bond and so grow with it, are Eu ±6.75 μB.", "This is the lowest state found from nine collinear starts. On the structure relaxed from parallel spins, rougher runs with fewer k-points give the states these energies in meV per Eu, by the share of Eu–Eu pairs that are opposed: this order (all at 5.29 Å and none at 6.17 Å), −5.5; all at 5.29 Å and half at 6.17 Å, −5.3; none at 5.29 Å and all at 6.17 Å, −4.9; half at 5.29 Å and all at 6.17 Å, −4.8; parallel, 0. With the full k-points, and relaxed only where that promised a gain, this state lies 5.8 meV per Eu below parallel spins. This order promised next to none, so its structure is the one to which the parallel start relaxed. The list leaves out further states, from −4.6 up.", "Band gap (PBEsol): 0.11 eV, indirect, from a point near k = (0.17, 0.33, 0) to the zone-boundary point k = (0, 1, 0). The least direct gap is 0.13 eV, at the zone-boundary point k = (0, 1, 0). But PBEsol puts europium's filled 4f states too high, so the real gap may be much wider. Here k is in the reciprocal axes of the conventional cell."], "on_the_method": {"caveats": ["The least direct gap is 0.13 eV, at the zone-boundary point k = (0, 1, 0). But PBEsol puts europium's filled 4f states too high, so the real gap may be much wider."]}}, "run_times": {"this_calculation": ["The learned potential PET-OMat, first guess at the structure, which DFT may not use (14 atoms): 11 s on 4 vCPUs (AMD EPYC).", "PBEsol single point, 4 runs (14 atoms, spin-polarised): from 50 s (32 k-points) to 96 s (144 k-points, light settings) on 4 vCPUs (Intel Xeon), summing to 4.8 min.", "PBEsol single point, 10 runs (spin-polarised): from 20 s (14 atoms, 108 k-points, light settings) to 70 s (28 atoms, 54 k-points, light settings) on 16 vCPUs (Intel Xeon), summing to 6.5 min.", "PBEsol relaxation (14 atoms, 108 k-points, spin-polarised, 7 steps): 46 s on 16 vCPUs (Intel Xeon).", "PBEsol single point with band energies, 2 runs (14 atoms, 108 k-points, spin-polarised): 47 s (bands at 115 k-points) and 56 s (bands at 31 k-points) on 16 vCPUs (Intel Xeon).", "Together these used 2.7 vCPU-hours."]}}